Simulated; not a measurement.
{"formula": "NaLiMnCl6", "space_group": "P312", "property": "magnetic ground state among collinear orders", "method": {"name": "r²SCAN+U (U = 1.7 eV on Mn)", "program": "dft", "known_error": "On oxides and halides with a U in our tests, it told rightly whether a magnet has a net moment or is an antiferromagnet in 158 of 184, missed measured ordered moments by 0.3 μB on average, and gave an order to 10 of 11 that really have none. Its competing phases and elements may have used any of our builds. Put on one zero, their energies agreed within 0.13 meV per atom in nine of ten, but about one magnetic run in fifty ended in another state."}, "notes": ["The moments are spins alone, and a site's is that within a sphere whose radius is about 0.4 of its atom's shortest bond.", "In our tests on five chlorides and bromides, the gap in r²SCAN with a U was up to 1.5 eV too narrow."], "caution": "Some of these results are doubtful; see the notes after them.", "structure": {"cell": {"a": 6.243, "c": 6.056}, "sites": [["Na", "1a", 0, 0, 0], ["Li", "1d", "1/3", "2/3", 0.5], ["Mn", "1f", "2/3", "1/3", 0.5], ["Cl", "6l", 0.3748, 0.0255, 0.7196]], "relaxed_in": "r²SCAN+U (U = 1.7 eV on Mn)", "starting_structure": "a calculated one from the Alexandria database"}, "values": {"magnetic_order": "ferromagnetic", "kind_of_order_is_decided_in_this_method": false, "net_moment_μB_per_formula_unit": 3.0, "magnetisation_T": 0.17, "site_moments_μB": {"Mn": 3.18, "Cl": -0.06}, "list_of_orders": [{"order": "parallel spins", "energy_meV_per_magnetic_atom": 0}, {"order": "spins opposed in all of the Mn–Mn pairs at 6.06 Å and none at 6.24 Å", "energy_meV_per_magnetic_atom": 0.2}, {"order": "spins opposed in none of the Mn–Mn pairs at 6.06 Å and 1/3 at 6.24 Å", "energy_meV_per_magnetic_atom": 1.3}, {"order": "spins opposed in all of the Mn–Mn pairs at 6.06 Å and 2/3 at 6.24 Å", "energy_meV_per_magnetic_atom": 2.6}]}, "ground_state": {"method": "r²SCAN+U", "program": "dft", "energy_above_hull_meV_per_atom": 27}, "notes_on_the_results": {"notes": ["By their coarse meshes of k-points, the list's energies can be several meV off.", "The magnetic order is undecided, since the lowest states are too close to rank with confidence. One of them has opposed spins and no net moment, and the values are for another.", "This is the lowest state found from five collinear starts. The list's distances and energies, per Mn, are from rougher runs with fewer k-points, on the structure relaxed from parallel spins. With the full k-points, and relaxed only where that promised a gain, the best other state lies 0.2 meV per Mn higher. The gap depends on the order: in r²SCAN+U and on the same k-points, another state, with opposed spins and no net moment, has a gap that is 0.14 eV wider. The list leaves out further states, from +2.7 up."]}}